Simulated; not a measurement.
{"formula": "AlPO4", "space_group": "P3_121", "property": "point defect", "of": {"defect": "interstitial H"}, "method": {"name": "r²SCAN supercell at one k-point, searched from several starting structures in PBEsol, corrected for its size, and set against HSE06's band edges", "program": "VASP 6.6.1, with our DFT code for the band edges and the permittivity, and pydefect 0.10.1 for the correction", "known_error": "Hydrogen's levels were 0.07 eV from measured ones on average in eight semiconductors, though in wide gaps it came out deep where a shallow state is also seen; formation energies were 0.5 eV off for Schottky and Frenkel pairs, nearly all in halides, and a like calculation of neutral oxygen vacancies was 0.8 eV off."}, "notes": ["Charges from +1 to −1 were calculated, in a supercell of 72 atoms whose images lie 9.9 Å apart. There, at one mean-value k-point, away from Γ, VASP relaxed twelve defect structures with PBEsol, and then, with r²SCAN, the best at each charge that the defect held. A relaxation stops, often at its first step in the second functional, once it is predicted to gain under 4 meV more in the first or 8 meV in the second, and that gain is counted. One that runs out of steps may have up to 50 meV left. The size correction (after Kumagai and Oba) uses a static permittivity of 4.5.", "Only its likeliest places were calculated, so a lower one may have been missed. Only the nearest neighbours are listed, so longer bonds may be left out. HSE06 often makes so wide a gap too narrow, by a few tenths of an eV or, in the widest, by over 2 eV, so levels may lie further from one edge or both than is given, and one just inside the true gap may be missed. The edges' error also passes into the formation energies of charged states, and of those with a shallow or localised carrier.", "The remaining notes are on the crystal's structure and ground state.", "The gap in r²SCAN is typically 20 to 30% too narrow, by our tests."], "values": {"host_band_gap_eV": 7.71, "stable_charges": [1, -1], "transition_levels": [{"charges": "+1/-1", "above_valence_band_eV": 4.88, "below_conduction_band_eV": 2.83}], "formation_energy_with_fermi_level_at_valence_band_top_eV": {"+1": -1.94, "0": 3.31, "-1": 7.83}, "formation_energy_with_fermi_level_in_mid_gap_eV": 1.92, "growth_for_these_energies": {"favours_the_defect": "most", "chemical_potentials_from_elements_at_0_K_eV": {"H": -0.71}, "in_equilibrium_with": ["H₂ gas at 1000 K and 1 bar"]}, "capture_of_a_carrier": {"charge_before": -1, "captures": "hole", "zero_phonon_line_eV": 4.51, "relaxation_energy_eV": 2.29, "mean_phonon_energy_meV": 75, "huang_rhys_factor": 30.7, "classical_barrier_to_nonradiative_capture_eV": 0.54, "emission_peak_if_radiative_eV": 2.23, "emission_width_at_300_K_eV": 1.03}}, "structure": {"cell": {"a": 4.952, "c": 10.972}, "sites": [["Al", "3a", 0.4658, 0, "1/3"], ["P", "3b", 0.4659, 0, "5/6"], ["O", "6c", 0.1229, 0.7069, 0.2694], ["O", "6c", 0.1557, 0.7413, 0.7833]], "relaxed_in": "r²SCAN", "starting_structure": "a measured one from the Crystallography Open Database"}, "ground_state": {"method": "r²SCAN", "program": "our DFT code", "energy_above_hull_meV_per_atom": 0, "magnetic_order": "none"}, "notes_on_the_results": {"notes": ["Aligned by the mean electrostatic potential, HSE06's valence-band top lies 0.88 eV below r²SCAN's, and its conduction-band bottom 0.31 eV above r²SCAN's, whose gap is 6.53 eV with the supercell's settings. Unless it is said below, a deep level stays put while those edges move, so its depth changes by that edge's shift.", "The level (+1/−1) takes more than one electron at once (negative U), and there the charge 0 lies 0.37 eV higher.", "At a charge of +1, it has 1 O at 1.05 Å. At a charge of −1, it has 1 Al at 1.60 Å, and one O atom has moved 0.8 Å away from it.", "At a charge of −1 the defect can capture a hole from the valence-band top, which frees 4.51 eV. The atoms then move, by 5.0 amu^½ Å in mass-weighted distance, and give 2.29 eV to phonons, so the emission peaks at 2.23 eV. Of that relaxation, 0.40 eV is the correction for the cell's size, mostly for the ions' polarisation beyond it. The motion and its forces are only those within the cell. By the forces that set off that motion, the phonons' mean energy is 75 meV, and so the Huang–Rhys factor is 31. That makes the band 0.97 eV wide at half its height in the cold, and 1.03 eV at 300 K. The two states' parabolas cross 0.54 eV up, which is the classical barrier to capture without light. Any error in HSE06's gap passes into these energies. This capture is at the level (0/−1), 4.51 eV above the valence-band top and 3.20 eV below the conduction-band bottom. That isn't among the levels above, since the state at a charge of 0 misses being stable by 0.37 eV where it comes nearest. In that state, with one unpaired electron and 71% of the atoms' spin on one H, it has 7 O at 2.30 to 2.78 Å, 1 Al at 2.39 Å and 1 P at 2.62 Å. Stiff modes rule the phonons' mean energy, so the Huang–Rhys factor is a lower bound. The hole is taken from its band's edge, though by this method it first traps itself in this crystal, by 0.79 eV, which would lower the zero-phonon line by as much. In our tests in GaN, this method's emission peaks were 0.15 to 0.9 eV too low.", "H₂ is taken as no richer than at 1000 K and 1 bar, and all else is at 0 K. Steam and hydrogen's other gaseous compounds are counted only as solids at 0 K, so in a crystal that hydrogen reduces easily the true formation energy is higher. With the Fermi level less than 1.94 eV above the valence-band top its energy is below zero, so it would form until it had pushed the Fermi level back."]}, "run_times": {"this_property": ["Our DFT code, r²SCAN single point (18 atoms, 75 k-points): 11 s on 4 vCPUs (AMD EPYC).", "Our DFT code, HSE06 single point with band energies (18 atoms, 36 k-points, bands at 1 k-point): 36 s on 16 vCPUs (AMD EPYC).", "Our DFT code, r²SCAN single point with band energies (18 atoms, 108 k-points, bands at 4 k-points): 8 s on 4 vCPUs (AMD EPYC).", "Our DFT code, r²SCAN DFPT Γ-point phonons, permittivity and Born charges with their ground state (18 atoms, 75 k-points, further k-points of its own for the field's response): 34 s on 16 vCPUs (AMD EPYC).", "pydefect, finite-size charge corrections, 13 runs: 2 to 3 s each on 4 vCPUs (AMD EPYC), summing to 27 s.", "Its runs, timed or not, include those on the perfect crystal, and any on an element, but not those behind its hull of competing phases."]}}